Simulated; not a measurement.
{"formula": "Ba4GeSiS8", "space_group": "Pmc2_1", "property": "infrared spectrum", "method": {"name": "r²SCAN+rVV10, from the harmonic vibrations at Γ and the Born charges, with the response to a field in r²SCAN", "program": "dft", "known_error": "In our tests of r²SCAN on 200 measured infrared and Raman lines of 41 crystals, half of the frequencies were within 1.6% and nine in ten within 7%, soft ones worst, but no intensity was compared with a measurement."}, "notes": ["By symmetry, the optical modes are 16A2, seen in Raman spectra alone; and 25A1 + 15B1 + 25B2, seen in both Raman and infrared spectra.", "Only a few kinds of bond are examined in naming a mode's motion, so it may also stretch others.", "The lines are at their harmonic, transverse frequencies. Stability away from Γ wasn't calculated. Intensities are areas, averaged over directions and for a mole of the formula as it's written. A relative one has the largest as 100, and is null where symmetry forbids the line. Brackets give the direction of the field that is absorbed. Only the main shares of the kinetic energy are given.", "The remaining notes are on the crystal's structure and ground state.", "The gap in r²SCAN+rVV10 is typically 20 to 30% too narrow, by our tests."], "caution": "Some of these results are doubtful; see the notes after them.", "structure": {"cell": {"a": 6.797, "b": 12.151, "c": 8.944}, "sites": [["Ba", "2a", 0, 0.0796, 0], ["Ba", "2a", 0, 0.3285, 0.3545], ["Ba", "2b", 0.5, 0.1569, 0.6138], ["Ba", "2b", 0.5, 0.4207, 0.9607], ["Ge", "2a", 0, 0.3256, 0.7518], ["Si", "2b", 0.5, 0.1742, 0.2118], ["S", "2a", 0, 0.1539, 0.6685], ["S", "2a", 0, 0.3478, 0.9954], ["S", "2b", 0.5, 0.1542, 0.9765], ["S", "2b", 0.5, 0.3389, 0.2894], ["S", "4c", 0.2469, 0.1003, 0.3036], ["S", "4c", 0.2659, 0.3944, 0.6524]], "relaxed_in": "r²SCAN+rVV10", "starting_structure": "a calculated one from the Materials Project"}, "values": {"infrared_active_lines": 65, "strongest_line_cm-1": 532, "its_intensity_km_per_mol": 639, "total_intensity_km_per_mol": 5167, "highest_polar_longitudinal_frequency_cm-1": 554, "lines": [{"frequency_cm-1": 30, "symmetry": "B2 (∥ b)", "relative_intensity": 1, "raman_active": true, "kinetic_energy": "Ba 60%, S 30%"}, {"frequency_cm-1": 34, "symmetry": "A1 (∥ c)", "relative_intensity": 0, "raman_active": true, "kinetic_energy": "Ba 66%, S 30%"}, {"frequency_cm-1": 38, "symmetry": "A2", "relative_intensity": null, "raman_active": true, "kinetic_energy": "Ba 63%, S 29%"}, {"frequency_cm-1": 41, "symmetry": "B2 (∥ b)", "relative_intensity": 0, "raman_active": true, "kinetic_energy": "Ba 79%, S 19%"}, {"frequency_cm-1": 42, "symmetry": "A1 (∥ c)", "relative_intensity": 2, "raman_active": true, "kinetic_energy": "Ba 88%"}, {"frequency_cm-1": 49, "symmetry": "B1 (∥ a)", "relative_intensity": 0, "raman_active": true, "kinetic_energy": "Ba 92%"}, {"frequency_cm-1": 52, "symmetry": "A2", "relative_intensity": null, "raman_active": true, "kinetic_energy": "Ba 83%, S 17%"}, {"frequency_cm-1": 53, "symmetry": "A2", "relative_intensity": null, "raman_active": true, "kinetic_energy": "Ba 86%"}, {"frequency_cm-1": 59, "symmetry": "B1 (∥ a)", "relative_intensity": 4, "raman_active": true, "kinetic_energy": "Ba 45%, S 43%"}, {"frequency_cm-1": 60, "symmetry": "A2", "relative_intensity": null, "raman_active": true, "kinetic_energy": "S 91%"}, {"frequency_cm-1": 61, "symmetry": "B2 (∥ b)", "relative_intensity": 7, "raman_active": true, "kinetic_energy": "Ba 80%"}, {"frequency_cm-1": 66, "symmetry": "A1 (∥ c)", "relative_intensity": 0, "raman_active": true, "kinetic_energy": "Ba 89%"}, {"frequency_cm-1": 67, "symmetry": "A2", "relative_intensity": null, "raman_active": true, "kinetic_energy": "S 54%, Ba 39%"}, {"frequency_cm-1": 68, "symmetry": "B1 (∥ a)", "relative_intensity": 26, "raman_active": true, "kinetic_energy": "S 64%, Ba 34%"}, {"frequency_cm-1": 69, "symmetry": "B1 (∥ a)", "relative_intensity": 9, "raman_active": true, "kinetic_energy": "Ba 83%"}, {"frequency_cm-1": 70, "symmetry": "A2", "relative_intensity": null, "raman_active": true, "kinetic_energy": "Ba 88%"}, {"frequency_cm-1": 72, "symmetry": "B2 (∥ b)", "relative_intensity": 0, "raman_active": true, "kinetic_energy": "Ba 89%"}, {"frequency_cm-1": 74, "symmetry": "A1 (∥ c)", "relative_intensity": 0, "raman_active": true, "kinetic_energy": "Ba 83%"}, {"frequency_cm-1": 76, "symmetry": "A1 (∥ c)", "relative_intensity": 0, "raman_active": true, "kinetic_energy": "Ba 92%"}, {"frequency_cm-1": 78, "symmetry": "A1 (∥ c)", "relative_intensity": 0, "raman_active": true, "kinetic_energy": "Ba 77%"}, {"frequency_cm-1": 83, "symmetry": "B1 (∥ a)", "relative_intensity": 30, "raman_active": true, "kinetic_energy": "S 83%"}, {"frequency_cm-1": 86, "symmetry": "B2 (∥ b)", "relative_intensity": 0, "raman_active": true, "kinetic_energy": "Ba 82%"}, {"frequency_cm-1": 89, "symmetry": "A1 (∥ c)", "relative_intensity": 6, "raman_active": true, "kinetic_energy": "Ba 88%"}, {"frequency_cm-1": 92, "symmetry": "B1 (∥ a)", "relative_intensity": 0, "raman_active": true, "kinetic_energy": "S 51%, Ba 48%"}, {"frequency_cm-1": 97, "symmetry": "A2", "relative_intensity": null, "raman_active": true, "kinetic_energy": "S 65%, Ge 23%"}, {"frequency_cm-1": 101, "symmetry": "B2 (∥ b)", "relative_intensity": 0, "raman_active": true, "kinetic_energy": "Ba 76%, S 21%"}, {"frequency_cm-1": 104, "symmetry": "B2 (∥ b)", "relative_intensity": 12, "raman_active": true, "kinetic_energy": "Ba 73%, S 21%"}, {"frequency_cm-1": 105, "symmetry": "B1 (∥ a)", "relative_intensity": 0, "raman_active": true, "kinetic_energy": "S 76%"}, {"frequency_cm-1": 107, "symmetry": "A1 (∥ c)", "relative_intensity": 0, "raman_active": true, "kinetic_energy": "S 38%, Ba 37%, Ge 23%"}, {"frequency_cm-1": 107, "symmetry": "A2", "relative_intensity": null, "raman_active": true, "kinetic_energy": "S 89%"}, {"frequency_cm-1": 110, "symmetry": "B2 (∥ b)", "relative_intensity": 23, "raman_active": true, "kinetic_energy": "Ba 52%, S 33%"}, {"frequency_cm-1": 116, "symmetry": "A2", "relative_intensity": null, "raman_active": true, "kinetic_energy": "S 89%", "motion": "turns GeS₄ groups"}, {"frequency_cm-1": 117, "symmetry": "B2 (∥ b)", "relative_intensity": 15, "raman_active": true, "kinetic_energy": "S 54%, Ba 33%"}, {"frequency_cm-1": 119, "symmetry": "A1 (∥ c)", "relative_intensity": 6, "raman_active": true, "kinetic_energy": "S 66%, Ba 23%"}, {"frequency_cm-1": 122, "symmetry": "A2", "relative_intensity": null, "raman_active": true, "kinetic_energy": "S 88%", "motion": "turns SiS₄ groups"}, {"frequency_cm-1": 123, "symmetry": "B1 (∥ a)", "relative_intensity": 15, "raman_active": true, "kinetic_energy": "S 88%", "motion": "turns GeS₄ groups"}, {"frequency_cm-1": 126, "symmetry": "B2 (∥ b)", "relative_intensity": 19, "raman_active": true, "kinetic_energy": "S 59%, Ba 38%"}, {"frequency_cm-1": 127, "symmetry": "A1 (∥ c)", "relative_intensity": 23, "raman_active": true, "kinetic_energy": "S 71%, Ba 23%"}, {"frequency_cm-1": 132, "symmetry": "B2 (∥ b)", "relative_intensity": 4, "raman_active": true, "kinetic_energy": "S 52%, Ba 22%, Ge 21%"}, {"frequency_cm-1": 132, "symmetry": "B1 (∥ a)", "relative_intensity": 3, "raman_active": true, "kinetic_energy": "S 95%", "motion": "turns SiS₄ groups"}, {"frequency_cm-1": 136, "symmetry": "A1 (∥ c)", "relative_intensity": 21, "raman_active": true, "kinetic_energy": "S 49%, Ba 24%, Ge 18%"}, {"frequency_cm-1": 142, "symmetry": "B2 (∥ b)", "relative_intensity": 0, "raman_active": true, "kinetic_energy": "S 57%, Ba 25%"}, {"frequency_cm-1": 143, "symmetry": "A1 (∥ c)", "relative_intensity": 3, "raman_active": true, "kinetic_energy": "S 61%, Ge 21%"}, {"frequency_cm-1": 152, "symmetry": "A1 (∥ c)", "relative_intensity": 31, "raman_active": true, "kinetic_energy": "S 67%, Ba 18%", "motion": "shifts SiS₄ groups"}, {"frequency_cm-1": 160, "symmetry": "B2 (∥ b)", "relative_intensity": 0, "raman_active": true, "kinetic_energy": "S 72%"}, {"frequency_cm-1": 171, "symmetry": "B1 (∥ a)", "relative_intensity": 4, "raman_active": true, "kinetic_energy": "S 99%", "motion": "bends GeS₄ groups"}, {"frequency_cm-1": 172, "symmetry": "A2", "relative_intensity": null, "raman_active": true, "kinetic_energy": "S 98%", "motion": "bends GeS₄ groups"}, {"frequency_cm-1": 186, "symmetry": "B1 (∥ a)", "relative_intensity": 0, "raman_active": true, "kinetic_energy": "S 99%", "motion": "bends SiS₄ groups"}, {"frequency_cm-1": 188, "symmetry": "A1 (∥ c)", "relative_intensity": 0, "raman_active": true, "kinetic_energy": "S 86%", "motion": "bends GeS₄ groups"}, {"frequency_cm-1": 188, "symmetry": "A2", "relative_intensity": null, "raman_active": true, "kinetic_energy": "S 98%", "motion": "bends SiS₄ groups"}, {"frequency_cm-1": 189, "symmetry": "B2 (∥ b)", "relative_intensity": 6, "raman_active": true, "kinetic_energy": "S 85%", "motion": "bends GeS₄ groups"}, {"frequency_cm-1": 194, "symmetry": "B1 (∥ a)", "relative_intensity": 14, "raman_active": true, "kinetic_energy": "S 71%, Ge 28%", "motion": "bends GeS₄ groups"}, {"frequency_cm-1": 195, "symmetry": "A2", "relative_intensity": null, "raman_active": true, "kinetic_energy": "S 74%, Ge 25%", "motion": "bends GeS₄ groups"}, {"frequency_cm-1": 198, "symmetry": "A1 (∥ c)", "relative_intensity": 0, "raman_active": true, "kinetic_energy": "S 93%", "motion": "bends SiS₄ groups"}, {"frequency_cm-1": 200, "symmetry": "B2 (∥ b)", "relative_intensity": 6, "raman_active": true, "kinetic_energy": "S 80%", "motion": "bends GeS₄ groups"}, {"frequency_cm-1": 207, "symmetry": "A1 (∥ c)", "relative_intensity": 0, "raman_active": true, "kinetic_energy": "S 84%", "motion": "bends GeS₄ groups"}, {"frequency_cm-1": 208, "symmetry": "B2 (∥ b)", "relative_intensity": 3, "raman_active": true, "kinetic_energy": "S 92%", "motion": "bends SiS₄ groups"}, {"frequency_cm-1": 223, "symmetry": "A1 (∥ c)", "relative_intensity": 36, "raman_active": true, "kinetic_energy": "S 81%, Ge 16%", "motion": "bends GeS₄ groups"}, {"frequency_cm-1": 230, "symmetry": "B2 (∥ b)", "relative_intensity": 0, "raman_active": true, "kinetic_energy": "S 84%", "motion": "bends GeS₄ groups"}, {"frequency_cm-1": 243, "symmetry": "B1 (∥ a)", "relative_intensity": 5, "raman_active": true, "kinetic_energy": "S 79%, Si 20%", "motion": "bends SiS₄ groups"}, {"frequency_cm-1": 243, "symmetry": "A2", "relative_intensity": null, "raman_active": true, "kinetic_energy": "S 80%, Si 20%", "motion": "bends SiS₄ groups"}, {"frequency_cm-1": 246, "symmetry": "A1 (∥ c)", "relative_intensity": 1, "raman_active": true, "kinetic_energy": "S 84%", "motion": "bends SiS₄ groups"}, {"frequency_cm-1": 246, "symmetry": "B2 (∥ b)", "relative_intensity": 4, "raman_active": true, "kinetic_energy": "S 80%, Si 19%", "motion": "bends SiS₄ groups"}, {"frequency_cm-1": 265, "symmetry": "B2 (∥ b)", "relative_intensity": 0, "raman_active": true, "kinetic_energy": "S 86%", "motion": "bends SiS₄ groups"}, {"frequency_cm-1": 265, "symmetry": "A1 (∥ c)", "relative_intensity": 7, "raman_active": true, "kinetic_energy": "S 84%", "motion": "bends SiS₄ groups"}, {"frequency_cm-1": 387, "symmetry": "A1 (∥ c)", "relative_intensity": 6, "raman_active": true, "kinetic_energy": "S 88%", "motion": "stretches Ge–S"}, {"frequency_cm-1": 388, "symmetry": "B2 (∥ b)", "relative_intensity": 26, "raman_active": true, "kinetic_energy": "S 85%", "motion": "stretches Ge–S"}, {"frequency_cm-1": 399, "symmetry": "B2 (∥ b)", "relative_intensity": 20, "raman_active": true, "kinetic_energy": "S 78%, Ge 22%", "motion": "stretches Ge–S antisymmetrically"}, {"frequency_cm-1": 400, "symmetry": "A1 (∥ c)", "relative_intensity": 26, "raman_active": true, "kinetic_energy": "S 71%, Ge 28%", "motion": "stretches Ge–S antisymmetrically"}, {"frequency_cm-1": 415, "symmetry": "B1 (∥ a)", "relative_intensity": 68, "raman_active": true, "kinetic_energy": "S 67%, Ge 33%", "motion": "stretches Ge–S antisymmetrically"}, {"frequency_cm-1": 416, "symmetry": "A2", "relative_intensity": null, "raman_active": true, "kinetic_energy": "S 67%, Ge 33%", "motion": "stretches Ge–S antisymmetrically"}, {"frequency_cm-1": 416, "symmetry": "A1 (∥ c)", "relative_intensity": 0, "raman_active": true, "kinetic_energy": "S 95%", "motion": "stretches Si–S symmetrically"}, {"frequency_cm-1": 419, "symmetry": "B2 (∥ b)", "relative_intensity": 0, "raman_active": true, "kinetic_energy": "S 98%", "motion": "stretches Si–S symmetrically"}, {"frequency_cm-1": 425, "symmetry": "A1 (∥ c)", "relative_intensity": 37, "raman_active": true, "kinetic_energy": "S 82%, Ge 18%", "motion": "stretches Ge–S"}, {"frequency_cm-1": 430, "symmetry": "B2 (∥ b)", "relative_intensity": 4, "raman_active": true, "kinetic_energy": "S 75%, Ge 24%", "motion": "stretches Ge–S antisymmetrically"}, {"frequency_cm-1": 528, "symmetry": "B2 (∥ b)", "relative_intensity": 75, "raman_active": true, "kinetic_energy": "Si 62%, S 38%", "motion": "stretches Si–S antisymmetrically"}, {"frequency_cm-1": 532, "symmetry": "B1 (∥ a)", "relative_intensity": 100, "raman_active": true, "kinetic_energy": "Si 63%, S 37%", "motion": "stretches Si–S antisymmetrically"}, {"frequency_cm-1": 533, "symmetry": "A2", "relative_intensity": null, "raman_active": true, "kinetic_energy": "Si 63%, S 37%", "motion": "stretches Si–S antisymmetrically"}, {"frequency_cm-1": 536, "symmetry": "A1 (∥ c)", "relative_intensity": 90, "raman_active": true, "kinetic_energy": "Si 63%, S 37%", "motion": "stretches Si–S antisymmetrically"}, {"frequency_cm-1": 540, "symmetry": "A1 (∥ c)", "relative_intensity": 2, "raman_active": true, "kinetic_energy": "Si 59%, S 40%", "motion": "stretches Si–S antisymmetrically"}, {"frequency_cm-1": 548, "symmetry": "B2 (∥ b)", "relative_intensity": 2, "raman_active": true, "kinetic_energy": "Si 63%, S 36%", "motion": "stretches Si–S antisymmetrically"}]}, "ground_state": {"method": "r²SCAN+rVV10", "program": "dft", "energy_above_hull_meV_per_atom": 10, "magnetic_order": "none"}, "notes_on_the_results": {"notes": ["The second strongest line, at 536 cm⁻¹, is 90% as strong as the strongest, so a small error could make them change places.", "The Born charges, as means over directions and each element's atoms, are 2.80 for Ba, 2.74 for Ge, 2.73 for Si and −2.08 for S. A line's dipole needn't follow from the mean Born charges, since their principal values run from −3.01 to −1.51 for S."]}, "run_times": {"this_property": ["r²SCAN+rVV10 finite-difference Γ-point phonons with their ground state (28 atoms, 24 k-points): 14 min on 16 vCPUs (Intel Xeon).", "r²SCAN DFPT permittivity and Born charges with their ground state (28 atoms, 24 k-points, further k-points of its own for the field's response): 1.9 min on 16 vCPUs (Intel Xeon).", "Together these used 4.3 vCPU-hours."]}}